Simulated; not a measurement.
{"material": "amorphous Nb₅₃Si₂₄Ti₂₃ oxide", "family": "optical oxide films and glasses", "design": {"base": "Nb", "second": "Ti", "second_percent": 23, "third": "Si", "third_percent": 24, "fourth": null, "fourth_percent": 0}, "nominal_atomic_percent": {"Nb": 16.23, "O": 69.37, "Si": 7.35, "Ti": 7.04}, "method": "One cell of this glass, which learned potentials quenched from the melt and DFT then relaxed. One cell's values scatter about the glass's. Springs kept the hot anions from pairing. So fast a quench leaves more disorder than a real glass has, and the composition may really crystallise or unmix. VASP then calculated the cells in r²SCAN+rVV10 at one k-point, without spin. A cell counts as relaxed if no force is over 0.15 eV/Å. A learned potential proposes how the ions follow a strain or a field, and directions in which it slides are pinned. That can leave one cell's modulus a fifth too high. The moduli are Voigt's averages, an upper bound. Neighbours are counted within 1.32 times the cation's usual distance to its three nearest anions, and their means are over the cations. The mean bond length averages each kind of bond's median. The formation energy is from the elements' crystals and molecules, whose runs had their own cutoff and k-meshes, with no correction. The electrons' responses are plain r²SCAN's. The spectrum is of independent electrons on a finer mesh, with the empty bands raised by HSE06's shift. Tauc's line is fitted where α is 30,000 to 200,000 per cm, and no gap is given where it ends well below the cells' lowest transitions. The index is at 633 nm, from ε∞ in a finite field, with that spectrum's dispersion.", "check_against_measurements": {"summary": "Against measurements on dense films and bulk glasses of oxides and oxynitrides, this method's mean error, and its root-mean-square error in a change, were: density 1% low and 5% (45 cases); Young's modulus 18% low and 21% (29 cases); index 1% high and 3% (34 cases); dielectric constant κ 3% low and 37% (76 cases); Tauc gap 13% low and 23% (31 cases, and 1 with no value). Over amorphous materials of all sorts, they were 1% high and 2% for 50 bond lengths, and 1% high and 13% for 53 coordination numbers. No formation energy or thermal conductivity was compared.", "properties": {"density": {"bar": "met", "least_change_taken_as_resolved": "12%"}, "Young's modulus": {"bar": "missed, with an error in a change of 21% (23% among films), against a bar of 11% and 64% for predicting no change", "least_change_taken_as_resolved": "26%"}, "refractive index": {"bar": "missed, with an error in a change of 4.1% among films, against a bar of 3.5% and 19% for predicting no change", "least_change_taken_as_resolved": "7%"}, "dielectric constant κ": {"bar": "missed, with an error in a change of 37% (45% among films), against a bar of 15% and 90% for predicting no change", "least_change_taken_as_resolved": "57%"}, "Tauc gap": {"bar": "missed, with an error in a change of 23%, against a bar of 9% and 39% for predicting no change", "least_change_taken_as_resolved": "26%"}, "mean bond length": {"bar": "missed, with an error in a change of 2.7% among films, against a bar of 2% and 22% for predicting no change", "least_change_taken_as_resolved": "4%"}, "mean coordination number": {"bar": "missed, with an error in a change of 13% (15% among films), against a bar of 10% and 69% for predicting no change", "least_change_taken_as_resolved": "17%"}}}, "atoms_in_the_cell": {"Nb": 16, "O": 68, "Si": 7, "Ti": 7}, "density_g_per_cm3": 3.684, "youngs_modulus_gpa": 74.887, "mean_coordination": 5.067, "mean_bond_length_angstrom": 1.886, "formation_energy_ev_per_atom": -2.925, "bulk_modulus_gpa": 49.673, "shear_modulus_gpa": 29.985, "failures": [], "structure_from_the_learned_potential": {"cubic_cell_side_angstrom": 11.192, "positions_angstrom": {"Nb": [[1.409, 0.633, 4.017], [0.283, 9.19, 2.421], [4.972, 8.738, 7.621], [1.754, 6.833, 8.634], [1.584, 6.583, 3.41], [7.026, 1.093, 8.678], [2.15, 4.837, 0.344], [6.266, 2.65, 0.593], [4.812, 0.841, 5.764], [9.269, 4.184, 1.549], [9.377, 6.015, 9.255], [11.15, 2.764, 10.6], [9.056, 7.266, 0.917], [0.474, 10.008, 9.754], [4.957, 5.279, 9.388], [9.475, 7.778, 5.244]], "O": [[6.669, 1.376, 2.088], [1.481, 6.139, 10.465], [6.621, 4.571, 5.408], [10.305, 7.362, 10.872], [1.552, 6.352, 6.622], [7.485, 8.237, 0.452], [4.38, 2.236, 0.961], [3.698, 4.77, 5.703], [0.051, 0.812, 10.415], [4.431, 9.526, 9.265], [11.119, 4.249, 0.729], [9.269, 10.826, 6.919], [1.384, 7.772, 1.85], [3.159, 5.512, 8.592], [1.631, 8.549, 9.49], [2.951, 0.805, 5.033], [6.808, 9.928, 2.341], [0.282, 9.939, 0.565], [8.394, 7.529, 8.986], [6.664, 0.575, 6.766], [3.182, 7.849, 7.499], [10.211, 6.078, 5.71], [1.631, 9.997, 3.464], [5.173, 0.83, 9.318], [7.818, 6.98, 5.471], [0.951, 5.133, 4.466], [11.067, 6.442, 8.511], [1.818, 3.142, 10.641], [8.477, 5.173, 7.775], [10.034, 9.479, 9.418], [5.179, 2.351, 4.692], [2.175, 5.255, 2.191], [7.267, 1.722, 10.602], [0.217, 4.131, 7.0], [6.244, 11.172, 4.446], [10.267, 3.771, 9.347], [3.867, 5.213, 11.131], [7.42, 3.868, 1.479], [4.566, 2.128, 7.058], [9.812, 8.436, 6.896], [5.971, 10.363, 11.174], [0.226, 2.137, 4.289], [9.805, 2.166, 0.743], [3.443, 11.166, 0.035], [0.694, 10.727, 8.01], [9.65, 8.555, 2.164], [9.359, 5.89, 2.301], [5.659, 4.61, 7.691], [8.167, 2.431, 8.138], [8.616, 10.662, 0.578], [5.943, 4.005, 10.416], [3.049, 7.164, 4.378], [0.322, 11.042, 5.474], [9.483, 3.308, 3.136], [8.642, 9.491, 4.689], [10.732, 11.175, 2.582], [4.464, 0.044, 2.496], [0.047, 7.801, 4.019], [6.881, 8.995, 7.403], [10.723, 1.681, 7.38], [4.518, 10.09, 6.49], [9.3, 3.281, 5.674], [8.714, 5.434, 10.987], [7.865, 10.733, 9.079], [8.91, 1.063, 4.49], [2.174, 1.206, 2.214], [5.598, 6.922, 9.231], [5.279, 6.994, 6.455]], "Si": [[9.821, 2.413, 4.428], [0.402, 5.335, 5.998], [10.856, 0.144, 6.901], [7.238, 9.807, 0.793], [4.716, 10.781, 10.252], [6.055, 0.089, 2.82], [3.561, 0.895, 1.43]], "Ti": [[8.551, 9.215, 8.134], [9.79, 3.215, 7.405], [5.076, 3.667, 6.022], [3.497, 6.527, 6.068], [10.168, 0.289, 0.907], [8.014, 11.011, 5.385], [6.972, 5.765, 6.61]]}}, "structure_relaxed_by_dft": {"cubic_cell_side_angstrom": 11.187, "positions_angstrom": {"Nb": [[1.414, 0.634, 4.022], [0.261, 9.197, 2.445], [4.983, 8.722, 7.629], [1.754, 6.831, 8.625], [1.583, 6.584, 3.403], [7.023, 1.094, 8.676], [2.156, 4.816, 0.333], [6.266, 2.655, 0.591], [4.816, 0.833, 5.772], [9.262, 4.176, 1.538], [9.389, 6.001, 9.252], [11.151, 2.765, 10.562], [9.053, 7.252, 0.924], [0.48, 10.005, 9.765], [4.962, 5.292, 9.376], [9.459, 7.775, 5.223]], "O": [[6.675, 1.378, 2.078], [1.468, 6.109, 10.445], [6.63, 4.551, 5.415], [10.303, 7.358, 10.87], [1.556, 6.354, 6.617], [7.486, 8.23, 0.435], [4.376, 2.242, 0.954], [3.676, 4.744, 5.717], [0.051, 0.809, 10.417], [4.431, 9.518, 9.269], [11.131, 4.224, 0.713], [9.27, 10.816, 6.935], [1.368, 7.788, 1.857], [3.166, 5.512, 8.583], [1.631, 8.536, 9.492], [2.965, 0.806, 5.035], [6.813, 9.923, 2.348], [0.256, 9.936, 0.579], [8.397, 7.514, 8.974], [6.676, 0.567, 6.762], [3.183, 7.841, 7.497], [10.202, 6.091, 5.725], [1.629, 9.99, 3.473], [5.171, 0.832, 9.319], [7.8, 6.971, 5.465], [0.934, 5.143, 4.454], [11.056, 6.446, 8.487], [1.822, 3.121, 10.609], [8.478, 5.168, 7.763], [10.026, 9.484, 9.424], [5.173, 2.354, 4.692], [2.17, 5.263, 2.171], [7.276, 1.737, 10.589], [0.234, 4.127, 6.995], [6.237, 11.178, 4.451], [10.245, 3.803, 9.335], [3.867, 5.218, 11.117], [7.409, 3.878, 1.488], [4.61, 2.13, 7.077], [9.802, 8.428, 6.88], [5.962, 10.365, 11.183], [0.233, 2.135, 4.308], [9.787, 2.178, 0.7], [3.437, 11.16, 0.041], [0.688, 10.721, 8.023], [9.622, 8.542, 2.178], [9.394, 5.875, 2.307], [5.656, 4.614, 7.688], [8.168, 2.433, 8.122], [8.606, 10.656, 0.572], [5.937, 4.012, 10.409], [3.051, 7.152, 4.375], [0.328, 11.028, 5.475], [9.489, 3.274, 3.11], [8.622, 9.49, 4.707], [10.711, 11.185, 2.588], [4.467, 0.054, 2.498], [0.05, 7.812, 4.026], [6.882, 8.98, 7.408], [10.714, 1.688, 7.369], [4.539, 10.088, 6.498], [9.296, 3.316, 5.659], [8.714, 5.423, 10.993], [7.839, 10.72, 9.081], [8.923, 1.06, 4.512], [2.166, 1.2, 2.213], [5.581, 6.952, 9.198], [5.273, 6.993, 6.45]], "Si": [[9.82, 2.419, 4.433], [0.399, 5.338, 5.994], [10.854, 0.145, 6.903], [7.231, 9.793, 0.794], [4.709, 10.775, 10.254], [6.058, 0.092, 2.821], [3.558, 0.899, 1.43]], "Ti": [[8.561, 9.205, 8.136], [9.782, 3.228, 7.396], [5.076, 3.661, 6.016], [3.495, 6.512, 6.065], [10.151, 0.298, 0.905], [8.006, 11.016, 5.407], [6.978, 5.76, 6.61]]}}, "run_times": ["melt and quench on the learned potential PET-MAD-S 1.6 (with VASP's single points, to correct its pressure), 6 runs (98 to 101 atoms): 3,197 to 6,183 s each on 4 vCPUs (AMD EPYC, Intel Xeon).", "r²SCAN+rVV10 relaxation in VASP, 6 runs (98 to 101 atoms): 350 to 4,234 s each on 16 vCPUs (AMD EPYC, Intel Xeon).", "r²SCAN response to a field in VASP, 4 runs (98 to 101 atoms): 1,485 to 3,990 s each on 16 vCPUs (AMD EPYC, Intel Xeon).", "r²SCAN+rVV10 force constants in VASP, 4 runs (98 to 101 atoms): 607 to 832 s each on 16 vCPUs (AMD EPYC, Intel Xeon).", "r²SCAN+rVV10 elastic constants in VASP, 6 runs (98 to 101 atoms): 972 to 1,592 s each on 16 vCPUs (AMD EPYC, Intel Xeon).", "HSE06 levels in VASP, 4 runs (98 to 101 atoms): 172 to 304 s each on 16 vCPUs (AMD EPYC, Intel Xeon).", "r²SCAN optical spectrum in VASP, 4 runs (98 to 101 atoms): 539 to 1,263 s each on 16 vCPUs (AMD EPYC, Intel Xeon).", "r²SCAN response to a field in VASP (again, by damped steps, as the Born charges had missed their sum rule) (98 atoms): 5,370 s on 16 vCPUs (AMD EPYC)."]}